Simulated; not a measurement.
{"formula": "La2Ni2Ga", "space_group": "P4/mbm", "property": "electric field gradients and quadrupole couplings", "method": {"name": "r²SCAN", "program": "our DFT code", "known_error": "In our tests on 74 crystals, 83 quadrupole couplings of various elements lay typically 10% from the measured ones, and within 25% four times in five, though small ones can be far off."}, "notes": ["The gradients are for atoms at rest. Vzz is the tensor's principal value of largest size. A coupling is the size of eQVzz/h, for the isotope's tabulated quadrupole moment Q (Stone, IAEA, INDC(NDS)-0833, 2021).", "The gradient at Ni is less sure than the known error says. In our repeats of gradients over 0.3 × 10²¹ V/m² that passed our other checks, our DFT code's and VASP's sizes differed by over a quarter at 17 of 48 sites of Ni and 12 of 44 of Ir, against 4% of all others."], "caution": "Some of these results are doubtful; see the notes after them.", "values": {"sites": {"La": {"Vzz_1e21_V_per_m2": 5.54, "asymmetry": 0.79, "isotope": "139La", "quadrupole_coupling_size_MHz": 27.6, "highest_NQR_line_MHz": 5.52}, "Ni": {"Vzz_1e21_V_per_m2": 6.05, "asymmetry": 0.17, "isotope": "61Ni", "quadrupole_coupling_size_MHz": 23.7, "highest_NQR_line_MHz": 11.9}, "Ga": {"Vzz_1e21_V_per_m2": 2.5, "asymmetry": 0.0, "Vzz_axis": "along c", "isotope": "69Ga", "quadrupole_coupling_size_MHz": 10.3, "highest_NQR_line_MHz": 5.16}}}, "structure": {"cell": {"a": 7.378, "c": 3.886}, "sites": [["La", "4g", 0.1848, 0.6848, 0], ["Ni", "4h", 0.3822, 0.8822, 0.5], ["Ga", "2b", 0, 0, 0.5]], "relaxed_in": "r²SCAN", "starting_structure": "a calculated one from the Alexandria database"}, "ground_state": {"method": "r²SCAN", "program": "our DFT code", "energy_above_hull_meV_per_atom": 64, "magnetic_order": "none"}, "notes_on_the_results": {"notes": ["By Löwdin's projections, Ga's p orbital along the axis of Vzz holds 0.69 electrons, and the two across it 0.79 each on average. These counts move charge from anions to cations, so they compare only between sites with like neighbours, and to about 0.03 electron. In our tests an imbalance of under 0.2 electron followed the gradient poorly.", "At La and Ni, a coarser mesh of k-points may change the gradient by up to a quarter, or by 0.04 × 10²¹ V/m² where it is small.", "The remaining notes are on the crystal's structure and ground state.", "Another structure of this formula, one from Alexandria in space group C2/c, lies 51 meV per atom below the crystal."]}, "run_times": {"this_property": ["Our DFT code, r²SCAN single point with electric field gradients (10 atoms, 1,792 k-points): 42 s on 16 vCPUs (Intel Xeon).", "Our DFT code, r²SCAN single point with electric field gradients (10 atoms, 882 k-points): 45 s on 4 vCPUs (Intel Xeon).", "Our DFT code, r²SCAN single point (10 atoms, 400 k-points): 36 s on 4 vCPUs (Intel Xeon).", "Together these used 17 vCPU-minutes."]}}